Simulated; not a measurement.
{"formula": "Nb2Ga3Al4", "space_group": "C2/m", "property": "optical response and colour of a metal", "method": {"name": "r²SCAN", "program": "dft", "known_error": "In our tests on 21 metals, its reflectance near 633 nm missed the measured one by 4 percentage points in the median, but by 19 to 28 in copper, TiN and AuAl₂, and in an earlier test by 38 in VN."}, "notes": ["The spectrum is that of independent particles, without local fields or spin–orbit coupling. The free electrons' damping isn't calculated, but taken as 0.1 eV. The transitions between bands are smeared by 0.1 eV, and their lifetimes, which would smooth peaks and dips, are left out.", "A reflectance is a flat surface's at normal incidence, and the colour is that of its mirror reflection in daylight. They and ε are means over polarisations. The film is free-standing and has that mean ε, and the sunlight is AM1.5G. The sphere is far smaller than the wavelength, and a value for a range is a mean over photon energy.", "The lowest plasmon is taken as the first energy at which ε₁ rises through zero with an ε₂ under 2, or under 5 if that zero is sharp. The strongest peak of energy loss can lie far higher. Over 8 eV ε₁ often grazes zero, so the plasmon can be many eV wide, and another zero could have counted. Its energy hasn't been tested against measurement."], "structure": {"cell": {"a": 9.447, "b": 3.755, "c": 8.661, "beta": 110.51}, "sites": [["Nb", "4i", 0.3533, 0, 0.7843], ["Ga", "2a", 0, 0, 0], ["Ga", "4i", 0.3203, 0, 0.4476], ["Al", "4i", 0.0195, 0, 0.6728], ["Al", "4i", 0.3229, 0, 0.111]], "relaxed_in": "r²SCAN", "starting_structure": "a calculated one from the Alexandria database"}, "values": {"unscreened_plasma_energy_of_free_electrons_eV": 2.7, "least_unscreened_plasma_energy_over_polarisations_eV": 2.56, "polarisation_of_plasmon_and_onset": "in the direction in which the crystal conducts best", "lowest_plasmon_eV": 16.96, "interband_onset_eV": null, "reflectance_percent": {"450 nm": 56, "550 nm": 55, "633 nm": 53, "650 nm": 53}, "permittivity_at_633_nm": {"ε1": 21, "ε2": 27}, "interband_ε2": {"0.5 eV": 20, "0.75 eV": 19, "1 eV": 23, "1.25 eV": 19, "1.5 eV": 22, "2 eV": 28, "3 eV": 27, "5 eV": 17}, "colour_CIELAB": {"L*": 79, "a*": -1, "b*": -1, "C*": 1}, "sunlight_absorbed_by_an_opaque_piece_percent": 47, "daylight_through_a_10_nm_film_percent": 14, "width_of_hyperbolic_range_eV": 0.0, "absorption_of_a_small_sphere_in_water_um2_per_um3": {"400 to 700 nm": 7.0, "700 to 1350 nm": 2.8}, "mean_interband_ε2_from_800_to_2500_nm": 20}, "ground_state": {"method": "r²SCAN", "program": "dft", "energy_above_hull_meV_per_atom": 104, "magnetic_order": "none"}, "notes_on_the_results": {"notes": ["The free electrons' plasma energy is 2.70 eV (2.9 perpendicular to the ab plane, 2.6 along a and 2.6 along b). The plasmon is given for light polarised in the direction in which the crystal conducts best. That polarisation's ε₁ first rises through zero at 0.46 eV, but with an ε₂ of 29 that is too damped to count as a plasmon. The lowest zero that is sharp, or has little loss, is the plasmon at 16.96 eV.", "Up to 8 eV, the mean ε₂ of the transitions between bands has local peaks of 23 at 1.0 eV and 29 at 2.2 eV. For light polarised in the direction in which the crystal conducts best, the ε₂ of the transitions between bands is already over 1 at 0.3 eV, the lowest energy that is looked at, so no onset is given. A clear window, in which it stays under 1 just above the plasmon, is looked for only where the plasmon lies under 5 eV.", "At 633 nm, depending on the polarisation, the reflectance runs from 49 to 59%, a contrast of 9 points by the unrounded values.", "The absorption of a small sphere of it in water has no strong, clear peak between 0.5 and 5 eV, but rises to 31 μm² per μm³ by 5 eV. The sphere's plasmon needs ε₁ near −3.5 and a small ε₂.", "From 2.75 eV to 3.94 eV, ε₁ is negative for one polarisation and positive for another. But to count as hyperbolic it has to be larger in size than ε₂ in both, and no such range is 0.05 eV wide. Within that stretch it comes nearest at 3.38 eV, where ε is −3.3 + 24i at 29° from a and 3.6 + 26i at 50° from c."]}, "run_times": {"this_property": ["r²SCAN single point with independent-particle optics (9 atoms, 480 k-points, 240-point k-mesh for the optics, 93 bands, k·p interpolation between the k-points): 32 s on 16 vCPUs (Intel Xeon)."]}}